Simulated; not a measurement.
{"series": "Wet etching by HF, with 3 further water molecules: M(OH)₂(H₂O)–NH₂", "what_changes": "the element M", "about": "These values are gathered from the members' own records, and the series may have further members that aren't given here. A pair of members is compared in the methods that have both. The methods disagree on it if two put it in opposite orders, each by more than any stated margin, and it's otherwise too close to tell if one is within that margin. Signs are counted likewise. A percentage is null where the mean size is within the margin. Agreement between methods doesn't show that they're right.", "quantities": [{"quantity": "the free-energy barrier at 25 °C, in kJ/mol, as the largest rise from the separate reactants, their complex or an intermediate", "methods_and_checks": ["Each cluster is a free molecule, whose name gives the bond that breaks after a dash, or as atoms 1 and 2 of its SMILES, and one step's rate isn't a film's etch rate. The functionals' values are def2-TZVPD single points by PySCF 2.15.1, in SMD water unless another continuum is named, on B3LYP-D4's structures, which a learned potential proposed, and with B3LYP-D4's vibrations. Any CCSD(T) is Psi4 1.11's DLPNO, with MP2's correction to the basis limit and ωB97M-V's solvation. The separate reactants are the cluster alone, and the etchant with its waters, each at 1 mol/L but for water, which is pure. Every method's barrier is along the path whose top is the lowest found by ωB97M-V, though it may start from a minimum beside that path, and every method's highest free energy is on that same path, which needn't be the lowest by the other methods. These calculations missed their check against measurements. ωB97M-V's barriers are 13 kJ/mol (17%) off on average for molecules in water, and order 49 of 53 clearly different pairs rightly, but its differences are about as far off as the measured ones are large. Against films' etch rates it's 27 kJ/mol (30%) off for Si, Ge and their compounds, and 44 (54%) too low for metals' oxides. It orders only 24 of 35 clear pairs of films rightly, and wrongly makes nitride faster than silica in dilute HF, and Ge slower than Si in H₂O₂.", "A metal starts with at most four neighbours here, fewer than it has in many solids, and so may react far more easily than its film. Its levels include its uptake of water, which is taken to be fast, so they aren't like for like with a nonmetal's. It can take up only the case's own few waters, which it shares with any second metal, so it may still have too few."], "members": [{"member": "Al(OH)₂(H₂O)–NH₂", "note": "Binding first. The cluster's form has NH₃(Al) and OH(Al) in place of the named form's NH₂(Al) and OH₂(Al), since none was found that is clearly lower by ωB97M-V.", "ωB97M-V": 33.5, "PBE0-D3(BJ)": 30.7, "r²SCAN-D4": 33.3, "LC-ωPBE-D3(BJ)": 35.7, "CCSD(T)": 34.9, "ωB97M-V in C-PCM": 31.8}, {"member": "Ga(OH)₂(H₂O)–NH₂", "note": "Binding first. The cluster's form has NH₃(Ga) and OH(Ga) in place of the named form's NH₂(Ga) and OH₂(Ga), since none was found that is clearly lower by ωB97M-V.", "ωB97M-V": 41.3, "PBE0-D3(BJ)": 44.5, "r²SCAN-D4": 38.3, "LC-ωPBE-D3(BJ)": 45.0, "ωB97M-V in C-PCM": 40.1}, {"member": "In(OH)₂(H₂O)–NH₂", "note": "Binding first. The cluster's form has NH₃(In) and OH(In) in place of the named form's NH₂(In) and OH₂(In), since none was found that is clearly lower by ωB97M-V.", "ωB97M-V": 49.7, "PBE0-D3(BJ)": 47.4, "r²SCAN-D4": 51.9, "LC-ωPBE-D3(BJ)": 50.8, "ωB97M-V in C-PCM": 50.5}], "agreement": {"margin": 4.0, "all methods": {"on_each_member's_sign": {"agree": 3, "disagree": 0}, "on_each_pair's_order": {"agree": 2, "disagree": 0, "too_close_to_tell": 1}}, "PBE0-D3(BJ) against ωB97M-V": {"on_each_member's_sign": {"agree": 3, "disagree": 0}, "on_each_pair's_order": {"agree": 2, "disagree": 0, "too_close_to_tell": 1}, "mean_difference": -0.633, "mean_absolute_difference_as_percent_of_the_mean_size": 6.7, "mean_absolute_difference_in_changes_between_members_as_percent_of_their_mean_size": 37.0}, "r²SCAN-D4 against ωB97M-V": {"on_each_member's_sign": {"agree": 3, "disagree": 0}, "on_each_pair's_order": {"agree": 3, "disagree": 0}, "mean_difference": -0.333, "mean_absolute_difference_as_percent_of_the_mean_size": 4.3, "mean_absolute_difference_in_changes_between_members_as_percent_of_their_mean_size": 32.1}, "LC-ωPBE-D3(BJ) against ωB97M-V": {"on_each_member's_sign": {"agree": 3, "disagree": 0}, "on_each_pair's_order": {"agree": 3, "disagree": 0}, "mean_difference": 2.33, "mean_absolute_difference_as_percent_of_the_mean_size": 5.6, "mean_absolute_difference_in_changes_between_members_as_percent_of_their_mean_size": 16.0}, "ωB97M-V in C-PCM against ωB97M-V": {"on_each_member's_sign": {"agree": 3, "disagree": 0}, "on_each_pair's_order": {"agree": 3, "disagree": 0}, "mean_difference": -0.7, "mean_absolute_difference_as_percent_of_the_mean_size": 3.0, "mean_absolute_difference_in_changes_between_members_as_percent_of_their_mean_size": 15.4}}}, {"quantity": "the path's highest free energy above the separate reactants at 25 °C, in kJ/mol", "methods_and_checks": ["Each cluster is a free molecule, whose name gives the bond that breaks after a dash, or as atoms 1 and 2 of its SMILES, and one step's rate isn't a film's etch rate. The functionals' values are def2-TZVPD single points by PySCF 2.15.1, in SMD water unless another continuum is named, on B3LYP-D4's structures, which a learned potential proposed, and with B3LYP-D4's vibrations. Any CCSD(T) is Psi4 1.11's DLPNO, with MP2's correction to the basis limit and ωB97M-V's solvation. The separate reactants are the cluster alone, and the etchant with its waters, each at 1 mol/L but for water, which is pure. Every method's barrier is along the path whose top is the lowest found by ωB97M-V, though it may start from a minimum beside that path, and every method's highest free energy is on that same path, which needn't be the lowest by the other methods. These calculations missed their check against measurements. ωB97M-V's barriers are 13 kJ/mol (17%) off on average for molecules in water, and order 49 of 53 clearly different pairs rightly, but its differences are about as far off as the measured ones are large. Against films' etch rates it's 27 kJ/mol (30%) off for Si, Ge and their compounds, and 44 (54%) too low for metals' oxides. It orders only 24 of 35 clear pairs of films rightly, and wrongly makes nitride faster than silica in dilute HF, and Ge slower than Si in H₂O₂.", "A metal starts with at most four neighbours here, fewer than it has in many solids, and so may react far more easily than its film. Its levels include its uptake of water, which is taken to be fast, so they aren't like for like with a nonmetal's. It can take up only the case's own few waters, which it shares with any second metal, so it may still have too few."], "members": [{"member": "Al(OH)₂(H₂O)–NH₂", "ωB97M-V": 25.1, "PBE0-D3(BJ)": 22.5, "r²SCAN-D4": 16.1, "LC-ωPBE-D3(BJ)": 27.4, "CCSD(T)": 29.2, "ωB97M-V in C-PCM": 16.9}, {"member": "Ga(OH)₂(H₂O)–NH₂", "ωB97M-V": 31.9, "PBE0-D3(BJ)": 31.7, "r²SCAN-D4": 25.7, "LC-ωPBE-D3(BJ)": 39.0, "ωB97M-V in C-PCM": 21.2}, {"member": "In(OH)₂(H₂O)–NH₂", "ωB97M-V": 8.2, "PBE0-D3(BJ)": 16.5, "r²SCAN-D4": 2.4, "LC-ωPBE-D3(BJ)": 16.5, "ωB97M-V in C-PCM": -7.6}], "agreement": {"margin": 4.0, "all methods": {"on_each_member's_sign": {"agree": 2, "disagree": 1}, "on_each_pair's_order": {"agree": 3, "disagree": 0}}, "PBE0-D3(BJ) against ωB97M-V": {"on_each_member's_sign": {"agree": 3, "disagree": 0}, "on_each_pair's_order": {"agree": 3, "disagree": 0}, "mean_difference": 1.83, "mean_absolute_difference_as_percent_of_the_mean_size": 17.0, "mean_absolute_difference_in_changes_between_members_as_percent_of_their_mean_size": 46.0}, "r²SCAN-D4 against ωB97M-V": {"on_each_member's_sign": {"agree": 2, "disagree": 0, "too_close_to_tell": 1}, "on_each_pair's_order": {"agree": 3, "disagree": 0}, "mean_difference": -7.0, "mean_absolute_difference_as_percent_of_the_mean_size": 32.2, "mean_absolute_difference_in_changes_between_members_as_percent_of_their_mean_size": 13.5}, "LC-ωPBE-D3(BJ) against ωB97M-V": {"on_each_member's_sign": {"agree": 3, "disagree": 0}, "on_each_pair's_order": {"agree": 3, "disagree": 0}, "mean_difference": 5.9, "mean_absolute_difference_as_percent_of_the_mean_size": 27.1, "mean_absolute_difference_in_changes_between_members_as_percent_of_their_mean_size": 25.3}, "ωB97M-V in C-PCM against ωB97M-V": {"on_each_member's_sign": {"agree": 2, "disagree": 1}, "on_each_pair's_order": {"agree": 3, "disagree": 0}, "mean_difference": -11.6, "mean_absolute_difference_as_percent_of_the_mean_size": 53.2, "mean_absolute_difference_in_changes_between_members_as_percent_of_their_mean_size": 32.1}}}, {"quantity": "the free energy of the whole reaction with the neutral reagent, between separate molecules with no explicit water at 25 °C, in kJ/mol", "methods_and_checks": ["Each cluster is a free molecule, whose name gives the bond that breaks after a dash, or as atoms 1 and 2 of its SMILES, and one step's rate isn't a film's etch rate. The functionals' values are def2-TZVPD single points by PySCF 2.15.1, in SMD water unless another continuum is named, on B3LYP-D4's structures, which a learned potential proposed, and with B3LYP-D4's vibrations. Any CCSD(T) is Psi4 1.11's DLPNO, with MP2's correction to the basis limit and ωB97M-V's solvation. The separate reactants are the cluster alone, and the etchant with its waters, each at 1 mol/L but for water, which is pure.", "Against eight measured equilibria, ωB97M-V's net reactions are 28 kJ/mol (109%) too favourable for the four in which HF replaces a borate's OH, and 6 (47%) off on average for the rest.", "Against the NBS tables (Wagman et al., J. Phys. Chem. Ref. Data 11, Suppl. 2, 1982), ωB97M-V in SMD hydrates a lone HF 14 kJ/mol (43%) too weakly, and a water 4 kJ/mol (16%) too strongly, which by itself makes the side with HF too high."], "members": [{"member": "Al(OH)₂(H₂O)–NH₂", "note": "The form of [NH2][Al]([OH])([OH])<-[OH2] that is used has NH₃(Al) and OH(Al) in place of the named form's NH₂(Al) and OH₂(Al), since none was found that is clearly lower by ωB97M-V.", "ωB97M-V": -31.3, "PBE0-D3(BJ)": -26.3, "r²SCAN-D4": -31.8, "LC-ωPBE-D3(BJ)": -26.1, "CCSD(T)": -31.8, "ωB97M-V in C-PCM": -29.3}, {"member": "Ga(OH)₂(H₂O)–NH₂", "note": "The form of [NH2][Ga]([OH])([OH])<-[OH2] that is used has NH₃(Ga) and OH(Ga) in place of the named form's NH₂(Ga) and OH₂(Ga), since none was found that is clearly lower by ωB97M-V.", "ωB97M-V": -1.8, "PBE0-D3(BJ)": 3.0, "r²SCAN-D4": -1.8, "LC-ωPBE-D3(BJ)": 3.2, "CCSD(T)": 2.6, "ωB97M-V in C-PCM": -1.0}, {"member": "In(OH)₂(H₂O)–NH₂", "note": "The form of [NH2][In]([OH])([OH])<-[OH2] that is used has NH₃(In) and OH(In) in place of the named form's NH₂(In) and OH₂(In), since none was found that is clearly lower by ωB97M-V.", "ωB97M-V": -7.9, "PBE0-D3(BJ)": -3.6, "r²SCAN-D4": -9.3, "LC-ωPBE-D3(BJ)": -5.2, "CCSD(T)": -4.7, "ωB97M-V in C-PCM": -4.4}], "agreement": {"margin": 4.0, "all methods": {"on_each_member's_sign": {"agree": 1, "disagree": 0, "too_close_to_tell": 2}, "on_each_pair's_order": {"agree": 2, "disagree": 0, "too_close_to_tell": 1}}, "PBE0-D3(BJ) against ωB97M-V": {"on_each_member's_sign": {"agree": 1, "disagree": 0, "too_close_to_tell": 2}, "on_each_pair's_order": {"agree": 3, "disagree": 0}, "mean_difference": 4.7, "mean_absolute_difference_as_percent_of_the_mean_size": 34.4, "mean_absolute_difference_in_changes_between_members_as_percent_of_their_mean_size": 2.4}, "r²SCAN-D4 against ωB97M-V": {"on_each_member's_sign": {"agree": 2, "disagree": 0, "too_close_to_tell": 1}, "on_each_pair's_order": {"agree": 3, "disagree": 0}, "mean_difference": -0.633, "mean_absolute_difference_as_percent_of_the_mean_size": 4.6, "mean_absolute_difference_in_changes_between_members_as_percent_of_their_mean_size": 4.7}, "LC-ωPBE-D3(BJ) against ωB97M-V": {"on_each_member's_sign": {"agree": 2, "disagree": 0, "too_close_to_tell": 1}, "on_each_pair's_order": {"agree": 3, "disagree": 0}, "mean_difference": 4.3, "mean_absolute_difference_as_percent_of_the_mean_size": 31.5, "mean_absolute_difference_in_changes_between_members_as_percent_of_their_mean_size": 8.5}, "CCSD(T) against ωB97M-V": {"on_each_member's_sign": {"agree": 2, "disagree": 0, "too_close_to_tell": 1}, "on_each_pair's_order": {"agree": 3, "disagree": 0}, "mean_difference": 2.37, "mean_absolute_difference_as_percent_of_the_mean_size": 19.8, "mean_absolute_difference_in_changes_between_members_as_percent_of_their_mean_size": 16.6}, "ωB97M-V in C-PCM against ωB97M-V": {"on_each_member's_sign": {"agree": 2, "disagree": 0, "too_close_to_tell": 1}, "on_each_pair's_order": {"agree": 2, "disagree": 0, "too_close_to_tell": 1}, "mean_difference": 2.1, "mean_absolute_difference_as_percent_of_the_mean_size": 15.4, "mean_absolute_difference_in_changes_between_members_as_percent_of_their_mean_size": 9.2}}}]}